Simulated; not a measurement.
{"formula": "C10H16CoO10", "space_group": "P-1", "property": "band gap and magnetic moments under pressure", "method": {"name": "r²SCAN+U+rVV10 (U = 2.3 eV on Co), from cells of slightly less and more volume with the shape and atoms relaxed, at 0 K", "program": "dft", "known_error": "In our tests of r²SCAN on nine mostly stiff crystals without moments, the gap's dE/d ln V was on average 1.0 eV from the measured one and its dE/dP 7 meV per GPa, though a soft crystal's error per GPa can be many times that, and those tests say nothing of a magnet's slopes."}, "notes": ["Its molecules, chains or layers are only weakly bound to one another, so the modulus, and any slope per GPa, is rough.", "The remaining notes are on the crystal's structure and ground state.", "In our tests on oxides, the gap in r²SCAN with a U missed measured ones by 0.5 eV on average, and was about as often too wide as too narrow.", "r²SCAN+U+rVV10 can choose the wrong magnetic order, or give one to a crystal that really has none."], "caution": "Some of these results are doubtful; see the notes after them.", "structure": {"cell": {"a": 4.816, "b": 5.573, "c": 11.721, "alpha": 93.82, "beta": 93.57, "gamma": 95.48}, "sites": [["Co", "1a", 0, 0, 0], ["H", "2i", 0.0329, 0.7011, 0.6459], ["H", "2i", 0.1594, 0.6915, 0.842], ["H", "2i", 0.2137, 0.366, 0.9232], ["H", "2i", 0.2794, 0.7268, 0.3897], ["H", "2i", 0.3344, 0.3673, 0.5108], ["H", "2i", 0.3951, 0.916, 0.849], ["H", "2i", 0.4528, 0.2943, 0.0132], ["H", "2i", 0.4963, 0.5691, 0.2988], ["C", "2i", 0.018, 0.8324, 0.5819], ["C", "2i", 0.1903, 0.2054, 0.5066], ["C", "2i", 0.1875, 0.7521, 0.2109], ["C", "2i", 0.2096, 0.0376, 0.5893], ["C", "2i", 0.3945, 0.7362, 0.3122], ["O", "2i", 0.0301, 0.3926, 0.7954], ["O", "2i", 0.2628, 0.8206, 0.8926], ["O", "2i", 0.2489, 0.9081, 0.1408], ["O", "2i", 0.2556, 0.3192, 1.0019], ["O", "2i", 0.4059, 0.0589, 0.6792]], "relaxed_in": "r²SCAN+U+rVV10 (U = 2.3 eV on Co)", "starting_structure": "a measured one from the Crystallography Open Database"}, "values": {"gap_slope_with_pressure_meV_per_GPa": 3.4, "gap_slope_with_log_volume_eV": -0.06, "least_direct_gap_slope_with_log_volume_eV": -0.06, "log_moment_slope_with_log_volume": -0.01, "hydrostatic_bulk_modulus_GPa": 18.1}, "ground_state": {"method": "r²SCAN+U+rVV10", "program": "dft", "energy_above_hull_meV_per_atom": 147, "band_gap_eV": 3.17, "magnetic_order": "ferromagnetic", "kind_of_order_is_decided_in_this_method": false}, "notes_on_the_results": {"notes": ["With 2% less and more volume (steps of 0.02 in ln V), and the shape and atoms relaxed, in the same magnetic order, the pressure changes by +0.39 and −0.33 GPa, which is a bulk modulus of 18.1 GPa. Each 1% of volume changes a by 0.20%, b by 0.68% and c by 0.18%, and the angles too.", "The r²SCAN+U+rVV10 gap changes by +1 meV when squeezed and by −1 meV when stretched, so dE/d ln V is −0.06 eV and dE/dP is 3.4 meV per GPa.", "The gap stays direct, so the least direct gap has nearly the same slope.", "The integral of the spin density's size, which is 0.08 μB per atom, changes by +0.01% when squeezed and by −0.01% when stretched, so d ln m/d ln V is −0.01. The net moment doesn't change.", "A slope of under 1 eV in the volume is within the method's error, so even its sign is unsure.", "The remaining notes are on the crystal's structure and ground state.", "Its volume ends 6% smaller than in the measured structure from which it began. The calculation leaves out thermal and zero-point expansion.", "The lowest calculated mixture of competing phases rests on the fitted energy of Co, with which that metal's compounds are usually off by 0.1 eV for each of its atoms, and seldom by over 0.3. Alloys and other metal-rich compounds of Co are left out in r²SCAN+U+rVV10, and one of them might lower the mixture.", "The magnetic order is undecided, since the lowest states are too close to rank with confidence."]}, "run_times": {"this_property": ["r²SCAN+U+rVV10 relaxation in a fixed cell, 11 runs (37 atoms, 144 k-points, spin-polarised): from 37 s (1 step) to 3.4 min (10 steps) on 16 vCPUs (AMD EPYC), summing to 27 min.", "r²SCAN+U+rVV10 single point with band energies, 3 runs (37 atoms, 144 k-points, spin-polarised): from 30 s to 53 s (both of those: bands at 50 k-points) on 16 vCPUs (AMD EPYC), summing to 2.1 min.", "Together these used 7.9 vCPU-hours."]}}